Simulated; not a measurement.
{"formula": "Ag3MnSc3S8", "space_group": "R-3m", "property": "relaxed structure and formation energy", "method": {"name": "r²SCAN", "program": "dft", "known_error": "On compounds other than oxides and halides in our tests, it missed measured formation enthalpies by 0.06 eV per atom and volumes by 1.6% on average. Its competing phases and elements may have used any of our builds. Put on one zero, their energies agreed within 0.13 meV per atom in nine of ten, but about one magnetic run in fifty ended in another state."}, "notes": ["A learned potential took the relaxation's first steps, and DFT finished it. No distortion of lower symmetry was looked for, except any that an order of spins or orbitals brings, so the crystal may be unstable against one.", "The hull is built from a list of measured and predicted phases of these elements, in the same method. Most of those were relaxed by a learned potential and then loosely by DFT, which in a few left the potential's cell as it was.", "In our tests the cohesive energies of 22 transition metals missed by 0.4 eV per atom on average, and a compound carries its elements' errors in proportion.", "A label such as S1 counts that element's sites, in the structure's order.", "Our list of phases has no other structure of this formula, so none was compared.", "Its gap is called direct or indirect in the zone of the magnetic cell, which is twice as large as the crystal's primitive cell and folds its bands.", "r²SCAN can choose the wrong magnetic order, or give one to a crystal that really has none."], "caution": "Some of these results are doubtful; see the notes after them.", "values": {"formation_energy_eV_per_atom": -1.244, "energy_above_hull_meV_per_atom": 54, "cohesive_energy_eV_per_atom": 4.41, "band_gap_eV": 0.36, "gap_is_direct": false, "least_direct_gap_eV": 0.5, "density_g_per_cm3": 4.23, "volume_Å3_per_atom": 20.15, "magnetic_order": "antiferromagnetic", "kind_of_order_is_decided_in_this_method": true, "net_moment_μB_per_formula_unit": 0.0, "dimensions_of_bonding": 3, "is_polar": false, "nearest_neighbours_Å": {"Mn–S": 2.4, "Sc–S": 2.56, "Ag–S": 2.76}, "neighbours": {"Ag": "6 S (4 at 2.76 and 2 at 2.78 Å) [AgS₆ octahedron, angles 76 to 104°]", "Mn": "6 S at 2.40 Å [MnS₆ octahedron]", "Sc": "6 S (2 at 2.56 and 4 at 2.60 Å) [ScS₆ octahedron, angles 81 to 99°]", "S1": "3 Sc at 2.56 Å and 3 Ag at 2.78 Å", "S2": "1 Mn at 2.40 Å, 2 Sc at 2.60 Å and 2 Ag at 2.76 Å"}, "shortest_distances_of_other_pairs_Å": {"Ag–Ag": 3.68, "Mn–Sc": 3.68, "Sc–Sc": 3.68, "Ag–Mn": 3.86, "Ag–Sc": 3.86}, "lowest_mixture_of_other_formulas": [{"formula": "AgScS2", "space_group": "R3m", "share_of_atoms": 0.8, "formation_energy_eV_per_atom": -1.428, "structure_is_from": "the Materials Project"}, {"formula": "MnS2", "space_group": "P-3m1", "share_of_atoms": 0.2, "formation_energy_eV_per_atom": -0.782, "structure_is_by_analogy": true}], "energy_above_that_mixture_meV_per_atom": 54}, "structure": {"cell": {"a": 7.359, "c": 19.335}, "sites": [["Ag", "9d", 0.5, 0, 0.5], ["Mn", "3a", 0, 0, 0], ["Sc", "9e", 0.5, 0, 0], ["S", "6c", 0, 0, 0.2596], ["S", "18h", 0.1547, 0.8453, 0.071]], "relaxed_in": "r²SCAN", "before_relaxation": {"source": "a calculated one from the Alexandria database", "space_group": "R-3m", "cell": {"a": 7.357, "c": 19.535}, "sites": [["Ag", "9d", 0.5, 0, 0.5], ["Mn", "3a", 0, 0, 0], ["Sc", "9e", 0.5, 0, 0], ["S", "6c", 0, 0, 0.2596], ["S", "18h", 0.1538, 0.8462, 0.0705]]}}, "notes_on_the_results": {"notes": ["Through its 6 S, Ag shares edges with 4 Ag, 2 Mn and 4 Sc, and corners with 6 Sc. Through its 6 S, Mn shares edges with 6 Ag and 6 Sc. Through its 6 S, Sc shares edges with 4 Ag, 2 Mn and 4 Sc, and corners with 6 Ag.", "The formation energy is relative to fcc Ag, antiferromagnetic δ-Mn (lower in r²SCAN than its usual form), hcp Sc (ferromagnetic in r²SCAN, unlike the real metal; the moments lower that metal by about 40 meV per Sc atom) and orthorhombic S₈.", "Without a U, the gap in r²SCAN of a compound with moments on an open d shell can be several times too narrow."]}, "run_times": {"relaxation_and_ground_state": ["The learned potential PET-OMat, first guess at the structure, which DFT may not use (15 atoms): 9 s on 4 vCPUs (AMD EPYC).", "r²SCAN single point, 4 runs (15 atoms, spin-polarised): from 13 s (4×4×4 k-mesh, light settings) to 22 s (5×5×5 k-mesh) on 4 vCPUs (AMD EPYC), summing to 70 s.", "r²SCAN single point, 4 runs (30 atoms, spin-polarised): from 13 s to 16 s (both of those: 32 k-points, light settings) on 16 vCPUs (AMD EPYC), summing to 59 s.", "r²SCAN relaxation (15 atoms, 4×4×4 k-mesh, spin-polarised, 5 steps): 13 s on 16 vCPUs (AMD EPYC).", "r²SCAN single point with band energies, 3 runs (30 atoms, 64 k-points, spin-polarised): from 26 s (bands at 12 k-points) to 39 s (bands at 46 k-points) on 16 vCPUs (AMD EPYC), summing to 1.7 min.", "Together these used 52 vCPU-minutes."]}}